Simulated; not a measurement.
{"title": "Electromigration: the electrons' wind on dissolved Co as it jumps into a vacancy of Rh", "method": "Plane-wave PAW DFT, at 570 eV with a Fermi–Dirac smearing of 0.1 eV and no spin–orbit coupling, in a cell of 64 sites at the cold lattice. r²SCAN relaxed this named jump's ends, from shaken starts, and its path, by a nudged elastic band of five images, and searched its start and top for lower electronic states. Other routes through the crystal weren't searched here. On a spline through that band, and with no further relaxation, 17 images (half of them by symmetry) gave self-consistent Hamiltonians on 5×5×5 k-points, which the program projected on s, p and d orbitals on 2×2×2. The highest energy is that of a parabola through the top three. The wind is from our own script, and not from that program. It sets each Hamiltonian into the infinite crystal, solves for the scattered waves at the Fermi level (broadened by 0.06 eV) to all orders, fills them as a current would with one relaxation time for all, in both spins, and sums their work on the atom and its yielding neighbours. Between images it interpolates the Hamiltonians by a cubic, and takes more points of that wherever the force peaks. PBEsol and RPBE take the same path, scaled to each one's own volume of the crystal, and start from the same spin state. In r²SCAN, PBEsol and RPBE we ran the images again and followed the atom's d shell. A search for lower states, which alone had fewer k-points, gave a further start at the first image and the middle one. Wherever an orbital's filling changed by over 0.2 between two images, or the shell's moment by over 0.5 μB, each one's state started a run at the other, and images were added between them unless both states lasted. The lowest state found is taken at each place, to within 2 meV. Each state has its own cubic, and a switch runs along a straight line between two Hamiltonians. This is a jump in the bulk, whereas atoms in a thin line mostly move along its boundaries and faces.", "our tests": "From cells of 64 sites to ones of 108 or 125, r²SCAN's K changed by 1 to 11% for the own atoms of Al, Cu and Mo, by 9 µΩ·cm (over half of a value near zero) for Rh's, and by 40% for Ni in NiAl. From about 100 sites to twice as many, it changed by 7% for that jump and by 4% for one of Al in CuAl2. Twice as many images changed it by 2% or less for Mn in Cu and Nb in Al3Nb, by 3 and 12 µΩ·cm (17% and nearly all, of values near zero) for Ir in IrAl and Rh in RhSi, and by 6 to 48% for Co in Cu, Rh, Ir, W and Co2Si, whose electronic state seems to switch on the way. A band of 11 images changed it by at most 5% in five crooked jumps, and twice the broadening raised Mo's by 11%. On unrelaxed jumps in PBEsol, a rough second route through the program's own linear response gave the force at the top within about 15% in Cu and Al and 35% in Mo. The single relaxation time is untested, and matters most where electrons and holes nearly cancel.", "lab check": "This method missed its lab check. Against 14 firmly measured effective charges times resistivities, nearly all in noble or simple metals, the main method had the wrong sign in 1 (sodium, whose cold cell distorted), and erred by a factor of 1.7 on average, with a wrong sign counted as tenfold. Against 14 less certain ones it had the wrong sign in 4, and the factor was 3.3. In transition metals its sign was wrong in 3 of 4. Most measurements include the direct force, and laboratories differ severalfold. We found none for Ru, Mo, Rh, Ir, W or a compound.", "host": {"formula": "Rh", "structure": "fcc", "space group": "Fm-3m (225)", "a, b and c in r²SCAN, Å": [3.802, 3.802, 3.802]}, "jump": {"sites": "from the Rh site to another", "length, Å": 2.69, "in units of a, b and c": [0.0, 0.5, 0.5]}, "result": {"about": "K is the current's work over the whole jump, divided by the jump's length, the charge e and the current density. It's negative where the atom is pushed along the electrons' flow, towards the anode, and K over the metal's resistivity is the wind's part of this jump's effective charge Z*. The field's direct force isn't in it. An element's measured Z* combines all the jumps that carry it through the crystal, and a solute's also has the flow of vacancies around it.", "the wind's coefficient K, in µΩ·cm, for a current along the jump": {"r²SCAN": 64, "PBEsol": 45, "RPBE": 63}, "K with the Fermi level 0.05 eV lower and higher, in r²SCAN": [63, 64], "direction": "As calculated, with the current along the jump, the wind pushes it against the electrons' flow in each method, and their range is 33% of their mean. K's real sign may be the opposite, since this method often had the wrong sign against the few, uncertain measurements in transition metals. This record's doubts may reach the sign too.", "the size of its mean force at 10 MA/cm², in r²SCAN, eV/µm": 0.064, "the highest energy over the start, with no current, eV": {"r²SCAN": 1.06, "PBEsol": 1.43, "RPBE": 1.18}, "rates": {"about": "The common logarithm of (kT/h) exp(−E/kT), per second, for this jump once the vacancy is there, with the highest energy as E. The prefactor is assumed, so it may be a power of ten or two off. In our tests, larger cells changed such barriers by up to 7%, or by up to about 2.5 powers of ten at 105 °C.", "105 °C": {"r²SCAN": -1.2, "PBEsol": -6.2, "RPBE": -2.8}, "400 °C": {"r²SCAN": 5.2, "PBEsol": 2.4, "RPBE": 4.3}}}, "along the path, in r²SCAN": {"the atom's progress along the jump at each image, Å": [0.04, 0.2, 0.35, 0.51, 0.68, 0.84, 1.01, 1.18, 1.34, 1.51, 1.68, 1.85, 2.01, 2.18, 2.34, 2.49, 2.65], "energy at each image, eV": [0.0, 0.05, 0.17, 0.35, 0.57, 0.78, 0.93, 1.03, 1.06, 1.03, 0.93, 0.78, 0.57, 0.35, 0.17, 0.05, 0.0], "K in each stretch between images, µΩ·cm": [109, 96, 100, 103, 96, 213, 24, -207, -209, 24, 213, 96, 104, 100, 96, 109], "its nearest atoms in r²SCAN, Å": {"at the start": ["4 Rh at 2.65", "2 Rh at 2.67", "4 Rh at 2.69", "1 Rh at 2.72"], "at the top": ["4 Rh at 2.43"]}, "its moment at each image, μB": [2.2, 2.2, 2.2, 2.2, 2.2, 2.2, 2.2, 2.2, 2.2, 2.2, 2.2, 2.2, 2.2, 2.2, 2.2, 2.2, 2.2], "the whole defect's resistivity, µΩ·cm per at.%": {"by our script, with Ziman's formula, along the jump": {"at the start": 4.1, "at the middle image": 4.72}, "at the start, as a mean over directions": {"by that formula": 4.51, "by the program's own solver, in r²SCAN": 4.49}}}, "the states of the atom's d shell": {"our tests": "Our tests above were made without following the states. With that, about 30% more images changed r²SCAN's K by at most 2 µΩ·cm (4%) for Co in Cu, Rh, Ir and W. A state that no start or search reaches would still be missed.", "r²SCAN": {"self-consistent runs": 15, "switches in the path's first half": [{"the atom's progress, Å": 0.84, "made": "where the two states' energies cross or tie", "largest change in one orbital's filling (or 0.4 of that in the moment, if more)": 0.59, "its share of K, with its mirror image's, µΩ·cm": 22}, {"the atom's progress, Å": 1.18, "made": "where the two states' energies cross or tie", "largest change in one orbital's filling (or 0.4 of that in the moment, if more)": 0.69, "its share of K, with its mirror image's, µΩ·cm": -24}]}, "PBEsol": {"self-consistent runs": 11, "switches in the path's first half": "none"}, "RPBE": {"self-consistent runs": 14, "switches in the path's first half": "none"}}, "doubts": ["Some of these results are doubtful; see the notes after them."], "series": ["The electrons' wind on dissolved Co in conductors for wiring", "The electrons' wind on atoms that jump 2.69 Å into a vacancy of Rh"], "structures, in r²SCAN": {"crystal": {"primitive vectors, Å": [[0.0, 1.9011, 1.9011], [1.9011, 0.0, 1.9011], [1.9011, 1.9011, 0.0]], "atoms, Å": ["Rh 0 0 0"], "supercell, in primitive vectors": [[4, 0, 0], [0, 4, 0], [0, 0, 4]]}, "the jump's two sites, Å": [[0.0, 0.0, 0.0], [0.0, 1.9011, 1.9011]], "the atom and its nearest at the start, from its first site": ["Co 0 0.028 0.028", "Rh 1.878 1.893 0.018", "Rh 1.878 0.018 1.893", "Rh -1.878 0.019 1.893", "Rh -1.878 1.894 0.019", "Rh 0 -1.874 1.896", "Rh 0 1.896 -1.874", "Rh -1.883 -0.001 -1.887", "Rh -1.884 -1.887 -0.001", "Rh 1.884 -0.001 -1.888", "Rh 1.884 -1.888 -0.001", "Rh 0 -1.892 -1.892", "Rh 0 0.017 3.783", "Rh 0 3.784 0.017", "Rh -3.79 0.001 0", "Rh 3.791 0 0", "Rh 0 -3.795 -0.001", "Rh 0 -0.001 -3.795"], "the atom and its nearest at the top, from its first site": ["Co 0 0.951 0.951", "Rh 1.998 1.923 -0.022", "Rh 1.998 -0.021 1.923", "Rh -1.998 -0.022 1.923", "Rh -1.998 1.923 -0.022", "Rh -0.001 -1.851 1.88", "Rh 0 1.88 -1.851", "Rh 0 0.021 3.753", "Rh 0.001 3.753 0.021", "Rh -1.883 -1.871 0", "Rh -1.883 0 -1.871", "Rh 1.883 3.773 1.902", "Rh 1.883 1.902 3.772", "Rh -1.883 1.902 3.772", "Rh -1.883 3.773 1.902", "Rh 1.883 -0.001 -1.871", "Rh 1.883 -1.871 0", "Rh 0 3.773 3.772", "Rh 0 -1.872 -1.871"]}, "notes_on_the_results": {"doubts": ["In r²SCAN the atom's d shell abruptly changes its filling, so K is rough. The straight line between two Hamiltonians is an assumption, and these runs can't say whether a real atom has such states. ", "In r²SCAN and RPBE two of its states lie within 0.01 eV at the start or the middle, which is too close to rank surely. The other would give another K, since each state feels its own force, and a switch has a share too.", "In RPBE a start from free atoms ended in that other state. "]}, "run_times": ["r²SCAN relaxation of the perfect crystal (1 atoms): 4 s on 8 vCPUs (AMD EPYC).", "r²SCAN relaxations and nudged elastic band in the DFT code (63 atoms): 11,004 s on 16 vCPUs (AMD EPYC).", "r²SCAN single points along a jump, with their models in local orbitals, in the DFT code (63 atoms): 10,512 s on 16 vCPUs (Intel Xeon).", "r²SCAN single points along a jump, with their models in local orbitals, in the DFT code (63 atoms): 874 s on one H100.", "PBEsol stresses of the perfect crystal, for its volume, in the DFT code (1 atoms): 6 s on 8 vCPUs (AMD EPYC).", "PBEsol single points along a jump, with their models in local orbitals, in the DFT code (63 atoms): 3,197 s on 16 vCPUs (Intel Xeon).", "PBEsol single points along a jump, with their models in local orbitals, in the DFT code (63 atoms): 330 s on one H100.", "RPBE stresses of the perfect crystal, for its volume, in the DFT code (1 atoms): 6 s on 8 vCPUs (AMD EPYC).", "RPBE single points along a jump, with their models in local orbitals, in the DFT code (63 atoms): 2,499 s on 16 vCPUs (AMD EPYC).", "RPBE single points along a jump, with their models in local orbitals, in the DFT code (63 atoms): 419 s on one H100.", "r²SCAN residual resistivity in the DFT code (63 atoms): 578 s on 16 vCPUs (AMD EPYC)."]}